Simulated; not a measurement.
{"material": "amorphous W₇₆Si₂₄", "nominal_atomic_percent": {"Si": 24.0, "W": 76.0}, "how_its_cells_were_made": "The learned potential PET-MAD-S 1.6 cooled 6 melts of about 100 atoms (starting temperature 3000 to 3500 K) at 33 to 39 K/ps, with its pressure corrected to DFT's, to 45% of their starting temperature, and then to 300 K in a few ps. VASP, in r²SCAN at one k-point, without spin, then relaxed each glass's atoms and volume at 0 K. So fast a quench leaves more disorder than a real glass has, and the composition may really crystallise or unmix.", "cell": "Number 5 of 6. One cell's values scatter about the glass's.", "atoms_in_the_cell": {"Si": 24, "W": 76}, "structure": {"method": "A learned potential's quench, relaxed in r²SCAN by VASP.", "cubic_cell_side_angstrom": 11.554, "positions_angstrom": {"Si": [[4.95, 4.33, 0.83], [7.33, 5.76, 9.21], [8.13, 2.19, 11.4], [5.28, 6.71, 7.75], [0.58, 4.13, 2.46], [0.66, 4.77, 8.82], [3.22, 8.83, 2.3], [7.08, 7.67, 4.93], [3.34, 2.38, 1.91], [10.28, 7.5, 3.02], [5.69, 5.73, 2.47], [10.61, 10.91, 5.71], [8.85, 0.82, 8.87], [0.31, 11.04, 2.0], [2.83, 1.18, 11.19], [5.51, 10.96, 1.54], [8.07, 0.24, 4.43], [11.1, 5.22, 6.43], [2.61, 6.74, 3.35], [9.28, 6.94, 0.72], [4.03, 8.06, 10.71], [4.25, 3.79, 5.58], [10.01, 8.89, 7.84], [5.83, 0.72, 3.67]], "W": [[1.71, 3.8, 6.07], [2.47, 8.46, 5.2], [10.5, 1.97, 10.35], [11.23, 6.67, 10.45], [8.5, 3.29, 8.95], [8.42, 9.55, 5.81], [9.79, 5.82, 8.34], [1.31, 6.81, 7.35], [1.26, 2.0, 3.54], [0.85, 8.7, 2.88], [8.02, 9.36, 0.67], [7.72, 7.17, 2.65], [10.34, 0.93, 3.69], [5.52, 8.55, 1.12], [9.85, 0.24, 0.76], [7.65, 0.83, 2.0], [2.91, 4.32, 3.54], [8.8, 7.86, 9.99], [5.32, 8.74, 6.38], [0.86, 1.23, 6.16], [6.61, 1.5, 8.17], [6.1, 11.28, 6.01], [1.31, 10.84, 4.36], [7.7, 10.21, 8.22], [11.25, 0.16, 8.29], [10.72, 3.44, 4.71], [0.46, 9.0, 9.5], [2.82, 11.37, 1.84], [6.22, 8.42, 9.6], [5.04, 10.84, 8.43], [10.82, 9.01, 0.62], [0.87, 1.96, 0.9], [3.26, 8.57, 8.31], [3.79, 1.84, 7.13], [6.73, 6.44, 0.1], [4.15, 10.62, 10.94], [0.53, 6.09, 4.39], [6.3, 5.19, 4.86], [1.49, 2.41, 9.2], [3.52, 6.18, 5.93], [9.06, 4.76, 11.05], [5.44, 1.79, 0.57], [4.27, 10.34, 3.98], [9.87, 5.15, 2.44], [0.84, 6.47, 1.42], [8.31, 2.95, 3.98], [8.49, 4.24, 6.44], [7.81, 7.38, 7.29], [10.98, 8.38, 5.38], [10.81, 2.95, 7.62], [3.29, 10.86, 6.35], [2.86, 3.79, 11.17], [9.12, 6.16, 4.94], [4.9, 7.62, 3.79], [3.62, 1.43, 4.51], [6.34, 2.31, 5.7], [3.7, 6.46, 1.12], [9.13, 1.33, 6.36], [4.49, 1.82, 9.59], [5.9, 4.27, 7.54], [4.78, 5.72, 9.99], [0.76, 11.27, 10.96], [6.91, 9.79, 3.41], [9.62, 9.98, 3.08], [5.53, 3.17, 3.23], [9.73, 10.42, 10.08], [9.95, 2.73, 1.64], [7.45, 4.07, 1.56], [2.18, 6.42, 10.18], [3.21, 4.57, 8.2], [6.79, 11.32, 10.67], [1.88, 8.81, 0.14], [0.24, 4.32, 11.42], [6.33, 3.65, 10.41], [2.34, 11.4, 8.73], [0.93, 9.73, 7.03]]}}, "density": {"method": "The volume that VASP's r²SCAN gave after the learned potential's quench.", "known_error": "Against 31 measured amorphous metals it was 3% high on average, and its root-mean-square error in a change was 9%.", "g_per_cm3": 15.8}, "resistivity": {"method": "Calculated by the Kubo–Greenwood formula, in r²SCAN without spin, by our plane-wave PAW DFT code, at 500 eV on a shifted 3×3×3 mesh. The formula's delta function is broadened to a half-width of 0.1 eV at 1/e of its height. The conductivity is averaged over the axes. The structure is VASP's relaxed one, with no thermal motion, so the temperature enters only by the Fermi function. Spin–orbit coupling, localisation beyond the cell, and a real sample's impurities, voids and surfaces are left out.", "known_error": "It narrowly missed our bar on 93 measured amorphous metals with under 40% of Mn, Fe and Co. It was about 10% low on average, and the root-mean-square error of the logarithm was 26% (32% among films), against 53% for one constant. By a split made afterwards, the 71 that are based on transition metals give 21% against 28%, with 83% of clearly different pairs in the right order, where our bar is 85%. All ten that measure over 300 µΩ cm came out at 0.4 to 0.7 of that. Only one of the 93 held nitrogen, and none was a boride or phosphide of an early transition metal.", "at_300_k_microohm_cm": 160.0, "at_other_broadenings_microohm_cm": {"0.05 eV": 167.0, "0.2 eV": 159.0, "0.4 eV": 151.0}, "notes_on_the_results": {"cautions": ["Among the checked alloys that were calculated at 100 to 200 µΩ cm, one constant did as well as this method (22%), so a small difference from another such alloy may not be real."]}}, "density_of_states": {"method": "Our sums over the same levels, in r²SCAN without spin, by our plane-wave PAW DFT code, each broadened by exp(−x²/s²) with s = 0.15 eV, and counting both spins.", "known_error": "It wasn't checked against measurements. A measured Sommerfeld coefficient is larger than the bare one, by the electrons' coupling to vibrations and spins.", "at_the_fermi_level_per_ev_and_atom": 0.55}, "run_times": ["r²SCAN ground state and Kubo–Greenwood sums in our DFT code (100 atoms): 177 s on 16 vCPUs (AMD EPYC)."]}